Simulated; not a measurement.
{"formula": "HgP2", "space_group": "Pna2_1", "property": "point defect", "of": {"defect": "O on P's site", "site": ["P", "4a", 0.0082, 0.7289, 0.1547]}, "method": {"name": "HSE06 supercell at one k-point, with the atoms held where r²SCAN left them after a search in PBEsol, and corrected for its size", "program": "VASP 6.6.1, with our DFT code for the band gap and the permittivities, and pydefect 0.10.1 for the correction", "known_error": "Twenty donors' levels were 0.13 eV from measured ones on average, but the eight deeper than 0.1 eV were 0.3 off and the worst 1.2."}, "notes": ["Only the nearest neighbours are listed, so longer bonds may be left out.", "The remaining notes are on the crystal's structure and ground state.", "The gap in r²SCAN is typically 20 to 30% too narrow, by our tests."], "values": {"host_band_gap_eV": 1.92, "stable_charges": [1, -1], "transition_levels": [{"charges": "+1/-1", "above_valence_band_eV": 1.2, "below_conduction_band_eV": 0.72}]}, "structure": {"cell": {"a": 9.863, "b": 5.447, "c": 5.154}, "sites": [["Hg", "4a", 0.1582, 0.1092, 0], ["P", "4a", 0.0082, 0.7289, 0.1547], ["P", "4a", 0.1195, 0.437, 0.3492]], "relaxed_in": "r²SCAN", "starting_structure": "a calculated one from the Open Quantum Materials Database"}, "ground_state": {"method": "r²SCAN", "program": "our DFT code", "energy_above_hull_meV_per_atom": 0, "magnetic_order": "none"}, "notes_on_the_results": {"notes": ["Charges from +1 to −1 were calculated, in a supercell of 48 atoms whose images lie 10.9 Å apart. There, at one mean-value k-point, away from Γ, VASP relaxed ten defect structures with PBEsol, and then, with r²SCAN, the best at each charge that the defect held. A relaxation stops, often at its first step in the second functional, once it is predicted to gain under 4 meV more in the first or 8 meV in the second, and that gain is counted. One that runs out of steps may have up to 50 meV left. The size correction (after Kumagai and Oba) uses a static permittivity of 14.2 to 16.3 by axis. Of two sites it is on the one that is lowest at a charge of +1, by 0.44 eV in PBEsol. Its other charges were started only there, and on another site its levels may differ.", "VASP then ran HSE06 on three of the defect's structures and on the perfect cell, with the atoms held. Those are the states that were stable in r²SCAN or might become so, and the hybrid hasn't tested any other charge. The valence-band top is the perfect cell's highest level, moved by r²SCAN's step from its k-point to the true top, and the gap of 1.9 eV is HSE06's by our DFT code. These values leave out spin–orbit coupling, which widens the ground state's gap by 0.02 eV.", "As the Fermi level rises through the gap, the defect's charge goes from +1 to −1. (+1/−1) lies 1.20 eV above the valence-band top and 0.72 eV below the conduction-band bottom. It takes more than one electron at once (negative U), and there the charge 0 lies 0.34 eV higher.", "Counting from the valence-band top, the study from r²SCAN's energies, in the same gap, has (+1/−1) at 1.07 eV.", "At a charge of +1, it has 2 P at 1.68 to 1.72 Å, where P had 2 P at 2.18 to 2.21 Å and 1 Hg at 2.58 Å (of which 1 Hg is now 3.31 Å away), and lies 0.5 Å off the site. At a charge of −1, it has 1 P at 1.55 Å and 1 Hg at 2.64 Å, where P had 2 P at 2.18 to 2.21 Å and 1 Hg at 2.58 Å (of which 1 P is now 2.88 Å away), and lies 0.9 Å off the site."]}, "run_times": {"this_property": ["Our DFT code, r²SCAN single point (12 atoms, 36 k-points): 10 s on 4 vCPUs (AMD EPYC).", "Our DFT code, HSE06 single point with band energies (12 atoms, 64 k-points, bands at 4 k-points): 1.9 min on 16 vCPUs (AMD EPYC).", "Our DFT code, r²SCAN single point with band energies (12 atoms, 64 k-points, bands at 4 k-points): 13 s on 4 vCPUs (AMD EPYC).", "Our DFT code, r²SCAN DFPT Γ-point phonons, permittivity and Born charges with their ground state (12 atoms, 72 k-points, 196-point k-mesh for the density and further k-points of its own for the field's response): 87 s on 16 vCPUs (AMD EPYC).", "pydefect, finite-size charge corrections, 11 runs: 2 to 3 s each on 4 vCPUs (AMD EPYC), summing to 32 s.", "Its runs, timed or not, include those on the perfect crystal, and the semilocal search for the defect's structures."]}}